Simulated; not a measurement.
{"what": "The passage of one Al atom through monolayer 1H-MoS₂ with a 21.8° tilt boundary of pentagons and heptagons, with Mo–Mo bonds.", "series": ["Metals through monolayer 1H-MoS₂ with a 21.8° tilt boundary of pentagons and heptagons, with Mo–Mo bonds (the metal changes)", "Al through openings in monolayer 1H-MoS₂ (the opening changes)"], "method": "Plane-wave PAW DFT in our DFT code, with a smooth cutoff about 450 eV, Gaussian smearing of 0.01 eV, a dipole correction and a search for lower electronic states at each minimum and top. Structures, and every value that names no other method, are from r²SCAN+rVV10 on Γ alone, at its own lattice constant. The values of HSE06+rVV10, rev-vdW-DF2, RPBE are single points at those structures, and not their own minima or saddles. HSE06's rVV10 has our DFT code's own fitted damping. RPBE has no dispersion. Each value under energies includes the change that r²SCAN+rVV10 gave on a Γ-centred 3×3 k-mesh. The periodic cell is neutral, with one guest, and the sheet free-standing, with no substrate, metal film or field. Energies are static, with no zero-point or thermal terms, and with collinear spin and no spin–orbit coupling.", "search": "The learned potential PET-MAD-S 1.6 proposed the structures: it dropped the atom on up to ten spots of each face (or of one, where they're alike) and put it at 16 random places in the sheet, all within 2.6 Å of the defect's middle, and relaxed 11 ways through, of which 1 had its minima relaxed in DFT. The minima and tops given here were then relaxed in r²SCAN+rVV10, with every atom free and the cell fixed, the tops by a climbing elastic band. The atom was also dropped into the widest channel in r²SCAN+rVV10 itself. The path is the lowest over all those hops, which may be joined through copies by symmetry. Hops that looked far lower than the highest weren't climbed. No search was made for a path on which one of the sheet's atoms goes on in the guest's place, so a lower route may exist. Bands were split at their relaxed dips, which then count as stops.", "lab_check": "The barriers are unchecked, as we found no measured one for a metal's passage through a known opening. Against related measurements, mostly on supported sheets or bulk crystals, r²SCAN+rVV10 missed two of our marks. Taking a top under the free atom's energy plus 0.3 eV as passable, it gave 4 of 5 reported outcomes (3 of them inferred with DFT's help), but not the only one that was blocked, Au at bilayer silica. For K on graphene it gave a binding 46% (0.46 eV) stronger, and a height just over 7% lower, than those on graphite, against marks of 25% and 7%. It met our marks on 6 bond lengths in graphene's holes (1.2% off on average; 4 are EXAFS fits of N-doped carbon powders) and on adatoms' sites and magnetism (5 of 6 right, but not Co's site).", "known_errors": "The search can miss a lower path or minimum. A second one, with other random starts and twice the effort, moved 5 of 58 random cases' barriers by over 0.1 eV: one down by 0.4 eV (53%), and four up by 8 to 14%. Another learned potential led DFT to a barrier over 0.1 eV lower in 2 of 27 (by 4 to 5%), and to such a deeper minimum in 1 of 28 (by 7% of its binding). Cells about twice as large moved 10 barriers by 0.05 eV on average (1.5% of their mean, but 45% of the smallest), and their binding energies by up to 7%, though the cases that depend most on the k-mesh weren't among them. In 4 cases VASP, on the same structures, differed by up to 0.02 eV in the barrier (at most 8%) and up to 0.13 eV in the binding energy (29% of that one).", "definitions": "A minimum counts if the guest has pulled none of the sheet's atoms from its place and lies within 3.4 Å of the defect's axis, or else only where no other was found. A landing is the lowest such one that an atom dropped from that side relaxed into, which can lie within the sheet, or at which the proposed paths stopped at over 2.1 Å from the middle on that side, if the way from there has the same top. A barrier is the path's top over that landing, so it leaves out the energy to get away again afterwards. The binding energy is the free atom's and the empty sheet's, less that of the deepest minimum that counts, which needn't lie on the path. A height is over the sheet's middle plane, as that lies about the atom. The solid metal is fcc Al. Where the atom slides on from such a landing, over humps of under 0.1 eV, to a minimum that still lies over 0.2 Å on its side, that is the landing instead.", "empty_sheet": {"cell": "Mo40S80", "unstrained_lattice_constant_A": 3.172, "faces_are_alike": true, "widest_straight_channel_radius_to_the_nuclei_A": 2.07, "cell_moment_muB": {"r²SCAN+rVV10": 0.0, "HSE06+rVV10": 0.0, "rev-vdW-DF2": 0.0, "RPBE": 0.0, "r²SCAN+rVV10 in VASP": 0.0}, "highest_filled_and_lowest_empty_level_from_the_upper_vacuum_eV": {"r²SCAN+rVV10": [-5.43, -5.31], "HSE06+rVV10": [-5.77, -5.17]}, "about": "The cell holds two opposed boundaries, 10.5 Å apart, and its sides were relaxed before the guest came. The second has the other element's like bonds, and the levels can be its."}, "free_atom_moment_muB": {"r²SCAN+rVV10": 1.0, "HSE06+rVV10": 1.0, "rev-vdW-DF2": 1.0, "RPBE": 1.0, "r²SCAN+rVV10 in VASP": 1.0}, "outcome": "From above the atom can stop at a height of 2.0 Å, but a way that never rises more than 0.1 eV above that leads on to a minimum that is 0.46 eV lower, in r²SCAN+rVV10 on the coarser k-mesh, if the spin changes freely. So that minimum is taken as the landing. In r²SCAN+rVV10 the opening holds the atom 2.4 eV more tightly than the perfect sheet does, so getting away costs more than passing.", "energies": {"barrier_from_above_eV": {"r²SCAN+rVV10": 0.37, "HSE06+rVV10": 0.23, "rev-vdW-DF2": 0.35, "RPBE": 0.42}, "binding_energy_eV": {"r²SCAN+rVV10": 3.98, "HSE06+rVV10": 4.4, "rev-vdW-DF2": 3.5, "RPBE": 3.04}, "top_over_the_free_atom_eV": {"r²SCAN+rVV10": -3.61, "HSE06+rVV10": -4.18, "rev-vdW-DF2": -3.15, "RPBE": -2.62}, "deepest_minimum_over_the_solid_metal_eV": {"r²SCAN+rVV10": -0.25}, "top_over_the_solid_metal_eV": {"r²SCAN+rVV10": 0.12}, "deepest_minimum_over_an_adatom_on_the_perfect_sheet_eV": {"r²SCAN+rVV10": -2.41, "HSE06+rVV10": -2.72, "rev-vdW-DF2": -2.0, "RPBE": -2.04}, "top_over_an_adatom_on_the_perfect_sheet_eV": {"r²SCAN+rVV10": -2.04, "HSE06+rVV10": -2.5, "rev-vdW-DF2": -1.65, "RPBE": -1.63}}, "agreement": {"barrier_from_above": "The 4 functionals span 0.19 eV (51% of r²SCAN+rVV10's value), and agree on the sign.", "binding_energy": "The 4 functionals span 1.36 eV (34% of r²SCAN+rVV10's value), and agree on the sign.", "top_over_the_free_atom": "The 4 functionals span 1.56 eV (43% of r²SCAN+rVV10's value), and agree on the sign."}, "rates": {"about": "log₁₀ of the passages a second of an atom at the upper landing, by Arrhenius's law with an assumed, and not calculated, attempt frequency of 10¹³ per second. It leaves out getting away on the far side, and the atom's leaving by easier ways.", "at_100_C": {"r²SCAN+rVV10": 8.0, "HSE06+rVV10": 9.9, "rev-vdW-DF2": 8.3, "RPBE": 7.3, "spread_in_decades": 2.6}, "at_400_C": {"r²SCAN+rVV10": 10.2, "HSE06+rVV10": 11.3, "rev-vdW-DF2": 10.4, "RPBE": 9.9, "spread_in_decades": 1.4}}, "landing_from_above": {"height_A": 1.34, "nearest_neighbours_A": {"S": [2.16], "Mo": [2.52, 2.52, 2.78, 2.78]}, "guest_hirshfeld_moment_muB": 0.0, "guest_bader_charge_e": 2.01, "largest_move_of_a_sheet_atom_A": 0.27, "cell_moment_muB": {"r²SCAN+rVV10": 1.0, "HSE06+rVV10": 1.0, "rev-vdW-DF2": 1.0, "RPBE": 1.0}, "highest_filled_and_lowest_empty_level_from_the_upper_vacuum_eV": {"r²SCAN+rVV10": [-5.42, -5.13], "HSE06+rVV10": [-5.76, -4.99]}}, "top_of_the_path": {"height_A": -0.0, "nearest_neighbours_A": {"S": [2.27, 2.27], "Mo": [2.42, 2.42, 2.42, 2.42]}, "guest_hirshfeld_moment_muB": 0.0, "guest_bader_charge_e": 2.0, "largest_move_of_a_sheet_atom_A": 0.34, "cell_moment_muB": {"r²SCAN+rVV10": 1.0, "HSE06+rVV10": 1.0, "rev-vdW-DF2": 1.0, "RPBE": 1.0}, "highest_filled_and_lowest_empty_level_from_the_upper_vacuum_eV": {"r²SCAN+rVV10": [-5.52, -5.17], "HSE06+rVV10": [-5.89, -5.03]}, "energy_of_bending_the_sheet_alone_eV": 1.51}, "path": {"about": "From above to below, in r²SCAN+rVV10, without the finer mesh. Energies count from the landing from above, and the images' include the smearing's entropy.", "steps": [{"minimum_eV": 0.0, "height_A": 1.34, "nearest_neighbours_A": {"S": [2.16], "Mo": [2.52, 2.52, 2.78, 2.78]}}, {"hop": "climbed", "top_eV": 0.36, "images_height_A": [1.34, 1.01, 0.48, -0.0, -0.69, -1.34], "images_eV": [0.0, 0.09, 0.28, 0.36, 0.21, 0.0], "images_cell_moment_muB": [1.0, 1.0, 1.0, 1.0, 1.0, 1.0]}, {"minimum_eV": 0.0, "height_A": -1.34, "nearest_neighbours_A": {"S": [2.16], "Mo": [2.52, 2.52, 2.78, 2.78]}}], "crosses_this_far_from_the_axis_A": 0.2}, "structures": {"about": "Cartesian positions in Å, from r²SCAN+rVV10, of the guest and of 24 of the sheet's atoms about its way.", "cell": [[16.932, 0.0, 0.0], [0.0, 20.971, 0.0], [0.0, 0.0, 17.0]], "empty": ["Mo 1.95 1.17 0.00", "S 0.56 2.29 1.57", "S 0.56 2.29 -1.57", "S -2.35 -3.32 1.53", "S -2.35 -3.32 -1.53", "S -4.81 -1.44 -1.61", "Mo -1.20 -1.83 0.00", "S -4.81 1.44 -1.61", "Mo -1.20 1.83 0.00", "S -2.35 3.32 1.53", "S -2.35 3.32 -1.53", "Mo -3.78 0.00 0.00", "S -1.87 0.00 1.51", "S -1.87 0.00 -1.51", "Mo 1.17 4.10 0.00", "S 3.65 1.44 1.61", "S 3.65 1.44 -1.61", "Mo 1.17 -4.10 0.00", "Mo 1.95 -1.17 0.00", "S 0.56 -2.29 1.58", "S 0.56 -2.29 -1.57", "S 3.65 -1.44 1.61", "S 3.65 -1.44 -1.61", "Mo 4.69 0.00 0.00"], "landing_from_above": ["Al 0.17 0.00 1.44", "Mo 1.86 1.25 0.05", "S 0.54 2.42 1.73", "S 0.52 2.38 -1.52", "S -2.41 -3.43 1.60", "S -2.35 -3.38 -1.51", "S -4.76 -1.44 -1.60", "Mo -1.21 -2.00 0.09", "S -4.76 1.43 -1.60", "Mo -1.22 2.00 0.09", "S -2.41 3.44 1.60", "S -2.35 3.38 -1.51", "Mo -3.77 0.00 0.04", "S -1.97 0.00 1.76", "S -1.74 0.00 -1.30", "Mo 1.17 4.13 0.04", "S 3.64 1.48 1.60", "S 3.57 1.44 -1.59", "Mo 1.18 -4.13 0.05", "Mo 1.86 -1.25 0.05", "S 0.54 -2.42 1.73", "S 0.53 -2.38 -1.52", "S 3.65 -1.48 1.60", "S 3.57 -1.44 -1.59", "Mo 4.63 0.00 0.00"], "top_of_the_path": ["Al -0.18 0.00 0.00", "Mo 1.87 1.30 0.00", "S 0.55 2.50 1.59", "S 0.55 2.50 -1.59", "S -2.41 -3.50 1.58", "S -2.41 -3.50 -1.58", "S -4.79 -1.45 -1.60", "Mo -1.25 -2.17 0.00", "S -4.79 1.45 -1.60", "Mo -1.25 2.17 0.00", "S -2.41 3.50 1.58", "S -2.41 3.50 -1.58", "Mo -3.77 0.00 0.00", "S -1.85 0.00 1.54", "S -1.85 0.00 -1.54", "Mo 1.18 4.21 0.00", "S 3.60 1.47 1.60", "S 3.60 1.47 -1.60", "Mo 1.18 -4.21 0.00", "Mo 1.87 -1.30 0.00", "S 0.55 -2.50 1.59", "S 0.55 -2.50 -1.59", "S 3.60 -1.47 1.60", "S 3.60 -1.47 -1.60", "Mo 4.61 0.00 0.00"]}, "run_times": ["relaxation with r²SCAN+rVV10 in our DFT code (3 atoms): 6 s on 8 vCPUs (AMD EPYC).", "starting structures, relaxed by the learned potential PET-MAD-S 1.6 (120 atoms): 82 s on 4 vCPUs (AMD EPYC).", "relaxation with r²SCAN+rVV10 in our DFT code (120 atoms): 46 s on 16 vCPUs (AMD EPYC).", "r²SCAN+rVV10 relaxations in our DFT code, with searches for lower electronic states, 8 runs (120 to 121 atoms): 256 to 1,741 s each on 16 vCPUs (AMD EPYC).", "a search for resting places and paths, by the learned potential PET-MAD-S 1.6 (121 atoms): 1,143 s on 8 vCPUs (Intel Xeon).", "r²SCAN+rVV10 climbing elastic band in our DFT code, with a search for lower electronic states at its top, 2 runs (121 atoms): 1,235 to 4,781 s each on 16 vCPUs (AMD EPYC).", "single points in our DFT code, with searches for lower electronic states, by r²SCAN+rVV10, rev-vdW-DF2, RPBE, 4 runs (1 to 121 atoms): 148 to 1,202 s each on 16 vCPUs (AMD EPYC, Intel Xeon).", "HSE06+rVV10 single point in our DFT code, started from r²SCAN+rVV10's, with searches for lower electronic states, 3 runs (1 to 121 atoms): 21 to 126 s each on one H200.", "HSE06+rVV10 single point in our DFT code, started from r²SCAN+rVV10's, with searches for lower electronic states (121 atoms): 76 s on one H100.", "single points in our DFT code, with searches for lower electronic states, by r²SCAN+rVV10 (120 atoms): 783 s on 16 vCPUs (AMD EPYC).", "r²SCAN+rVV10 relaxation of the solid metal in our DFT code (1 atoms): 6 s on 8 vCPUs (AMD EPYC)."]}